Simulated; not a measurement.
{"formula": "InV3O9", "space_group": "C2/c", "property": "effective masses", "method": {"name": "r²SCAN without spin–orbit coupling or phonons, as the bare bands' conductivity masses, averaged over each edge's carriers at 300 K", "program": "The DFT code and BoltzTraP2 26.3.1"}, "notes": ["A carrier's mass is the harmonic mean over directions.", "The distance to the next band is the least at one k-point, among the states within 0.1 eV of the edge.", "Coordinates of k are in the reciprocal axes of the conventional cell.", "The remaining notes are on the crystal's structure and ground state.", "In our tests on thirteen oxides of pentavalent V, the gap in r²SCAN was from 13% narrower than the measured one to 30% wider, and more often wider."], "caution": "Some of these results are doubtful; see the notes after them.", "values": {"electron_mass_mₑ": 4.2, "electron_masses_by_direction_mₑ": {"at 9° from c": 3.0, "at 9° from the normal to the bc plane": 4.7, "along b": 5.7}, "electron_density_of_states_mass_mₑ": 5.2, "effective_density_of_conduction_states_at_300_K_per_cm3": 3e+20, "conduction_bottom_at": "near k = (1, 0.2, 0)", "distance_to_the_next_conduction_band_eV": 0.07, "hole_mass_mₑ": 11, "hole_masses_by_direction_mₑ": {"at 20° from the normal to the bc plane": 6.4, "at 20° from c": 15, "along b": 22}, "hole_density_of_states_mass_mₑ": 12, "effective_density_of_valence_states_at_300_K_per_cm3": 1e+21, "valence_top_at": "Γ", "distance_to_the_next_valence_band_eV": 0.0}, "structure": {"cell": {"a": 14.443, "b": 7.193, "c": 10.341, "beta": 125.92}, "sites": [["In", "4c", 0.25, 0.25, 0], ["V", "4e", 0, 0.4651, 0.25], ["V", "8f", 0.1159, 0.1016, 0.1773], ["O", "4a", 0, 0, 0], ["O", "8f", 0.0692, 0.3217, 0.193], ["O", "8f", 0.0967, 0.4039, 0.9025], ["O", "8f", 0.1534, 0.0296, 0.8324], ["O", "8f", 0.2252, 0.1266, 0.1666]], "relaxed_in": "r²SCAN", "starting_structure": "a calculated one from the Alexandria database"}, "ground_state": {"method": "r²SCAN", "program": "dft", "energy_above_hull_meV_per_atom": 0, "magnetic_order": "none"}, "notes_on_the_results": {"on_the_method": {"known_error": "We have no test on bands as narrow as its electrons' and holes', whose masses depend strongly on the functional, and whose real carriers often hop as small polarons."}}, "run_times": {"this_property": ["r²SCAN single point with band energies, 5 runs (26 atoms, 24 k-points): from 10 s (bands at 37 k-points) to 52 s (bands at 320 k-points) on 16 vCPUs (AMD EPYC), summing to 2.8 min.", "r²SCAN single point with band energies (26 atoms, 24 k-points, bands at 1 k-point): 12 s on 4 vCPUs (AMD EPYC).", "BoltzTraP2, band interpolation and Boltzmann transport (26 atoms, 13 bands, 493 irreducible k-points): 6 s on 4 vCPUs (Intel Xeon).", "Together these used 46 vCPU-minutes."]}}